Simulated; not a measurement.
{"formula": "Sc2PdGe3", "space_group": "Cm", "property": "optical response and colour of a metal", "method": {"name": "r²SCAN", "program": "dft", "known_error": "In our tests on 21 metals, its reflectance near 633 nm missed the measured one by 4 percentage points in the median, but by 19 to 28 in copper, TiN and AuAl₂, and in an earlier test by 38 in VN."}, "notes": ["The spectrum is that of independent particles, without local fields or spin–orbit coupling. The free electrons' damping isn't calculated, but taken as 0.1 eV. The transitions between bands are smeared by 0.1 eV, and their lifetimes, which would smooth peaks and dips, are left out.", "A reflectance is a flat surface's at normal incidence, and the colour is that of its mirror reflection in daylight. They and ε are means over polarisations. The film is free-standing and has that mean ε, and the sunlight is AM1.5G. The sphere is far smaller than the wavelength, and a value for a range is a mean over photon energy.", "The lowest plasmon is taken as the first energy at which ε₁ rises through zero with an ε₂ under 2, or under 5 if that zero is sharp. The strongest peak of energy loss can lie far higher. Over 8 eV ε₁ often grazes zero, so the plasmon can be many eV wide, and another zero could have counted. Its energy hasn't been tested against measurement."], "values": {"unscreened_plasma_energy_of_free_electrons_eV": 3.53, "least_unscreened_plasma_energy_over_polarisations_eV": 3.29, "polarisation_of_plasmon_and_onset": "in the direction in which the crystal conducts best", "lowest_plasmon_eV": 16.16, "interband_onset_eV": null, "reflectance_percent": {"450 nm": 52, "550 nm": 56, "633 nm": 55, "650 nm": 55}, "permittivity_at_633_nm": {"ε1": 1.3, "ε2": 23}, "interband_ε2": {"0.5 eV": 62, "0.75 eV": 59, "1 eV": 43, "1.25 eV": 30, "1.5 eV": 28, "2 eV": 23, "3 eV": 16, "5 eV": 9.4}, "colour_CIELAB": {"L*": 79, "a*": -2, "b*": 3, "C*": 3}, "sunlight_absorbed_by_an_opaque_piece_percent": 41, "daylight_through_a_10_nm_film_percent": 20, "width_of_hyperbolic_range_eV": 0.0, "absorption_of_a_small_sphere_in_water_um2_per_um3": {"400 to 700 nm": 13, "700 to 1350 nm": 4.9}, "mean_interband_ε2_from_800_to_2500_nm": 44}, "structure": {"cell": {"a": 10.334, "b": 4.043, "c": 6.549, "beta": 128.39}, "sites": [["Sc", "2a", 0, 0, 0], ["Sc", "2a", 0.1456, 0, 0.6537], ["Pd", "2a", 0.4076, 0, 0.2327], ["Ge", "2a", 0.4288, 0, 0.639], ["Ge", "2a", 0.7003, 0, 0.4165], ["Ge", "2a", 0.7365, 0, 0.0435]], "relaxed_in": "r²SCAN", "starting_structure": "a calculated one from the Alexandria database"}, "ground_state": {"method": "r²SCAN", "program": "dft", "energy_above_hull_meV_per_atom": 114, "magnetic_order": "none"}, "notes_on_the_results": {"notes": ["The free electrons' plasma energy is 3.53 eV (3.8 along b, 3.5 at 10° from c and 3.3 nearly perpendicular to the bc plane). The plasmon is given for light polarised in the direction in which the crystal conducts best. That polarisation's ε₁ first rises through zero at 0.92 eV, but with an ε₂ of 39 that is too damped to count as a plasmon. The lowest zero that is sharp, or has little loss, is the plasmon at 16.16 eV.", "For light polarised in the direction in which the crystal conducts best, the ε₂ of the transitions between bands is already over 1 at 0.3 eV, the lowest energy that is looked at, so no onset is given. A clear window, in which it stays under 1 just above the plasmon, is looked for only where the plasmon lies under 5 eV.", "At 633 nm, by axis, ε is −1.9 + 30i nearly perpendicular to the bc plane, 2.8 + 19i at 5° from c and 2.9 + 21i along b. Depending on the polarisation, the reflectance runs from 51 to 61%, a contrast of 10 points.", "The absorption of a small sphere of it in water has no strong, clear peak between 0.5 and 5 eV, but rises to 56 μm² per μm³ by 5 eV. The sphere's plasmon needs ε₁ near −3.5 and a small ε₂.", "From 1.61 eV to 3.55 eV, ε₁ is negative for one polarisation and positive for another, and that is the widest of several such stretches. But to count as hyperbolic it has to be larger in size than ε₂ in both, and no such range is 0.05 eV wide. Within that stretch it comes nearest at 2.16 eV, where ε is −5.2 + 28i perpendicular to the bc plane and 3.0 + 19i along c."]}, "run_times": {"this_property": ["r²SCAN single point with independent-particle optics (6 atoms, 576 k-points, 144-point k-mesh for the optics, 90 bands, k·p interpolation between the k-points): 1.9 min on 4 vCPUs (Intel Xeon)."]}}